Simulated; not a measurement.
{"formula": "MoRh6Pd", "space_group": "P4/mmm", "property": "electric field gradients and quadrupole couplings", "method": {"name": "r²SCAN", "program": "our DFT code", "known_error": "In our tests on 74 crystals, 83 quadrupole couplings of various elements lay typically 10% from the measured ones, and within 25% four times in five, though small ones can be far off."}, "notes": ["The gradients are for atoms at rest. Vzz is the tensor's principal value of largest size. A coupling is the size of eQVzz/h, for the isotope's tabulated quadrupole moment Q (Stone, IAEA, INDC(NDS)-0833, 2021). A site's number counts its element's sites in the structure's order.", "The gradient at Pd is what is left of large parts that cancel. In our repeats of gradients over 0.3 × 10²¹ V/m² that passed our other checks, our DFT code's and VASP's sizes differed by over a quarter at 3 of 36 sites of Pd and 12 of 55 of Pt."], "caution": "Some of these results are doubtful; see the notes after them.", "structure": {"cell": {"a": 3.834, "c": 7.638}, "sites": [["Mo", "1a", 0, 0, 0], ["Rh", "1c", 0.5, 0.5, 0], ["Rh", "1d", 0.5, 0.5, 0.5], ["Rh", "4i", 0, 0.5, 0.2424], ["Pd", "1b", 0, 0, 0.5]], "relaxed_in": "r²SCAN", "starting_structure": "a calculated one from the Alexandria database"}, "values": {"sites": {"Mo": {"Vzz_1e21_V_per_m2": -1.02, "asymmetry": 0.0, "Vzz_axis": "along c", "isotope": "95Mo", "quadrupole_coupling_size_MHz": 0.544, "highest_NQR_line_MHz": 0.163}, "Rh1": {"Vzz_1e21_V_per_m2": -3.0, "asymmetry": 0.0}, "Rh2": {"Vzz_1e21_V_per_m2": 1.12, "asymmetry": 0.0}, "Rh3": {"Vzz_1e21_V_per_m2": -0.94, "asymmetry": 0.76}, "Pd": {"Vzz_1e21_V_per_m2": -0.89, "asymmetry": 0.0, "isotope": "105Pd", "quadrupole_coupling_size_MHz": 14.1, "highest_NQR_line_MHz": 4.24}}}, "ground_state": {"method": "r²SCAN", "program": "our DFT code", "energy_above_hull_meV_per_atom": 33, "magnetic_order": "none"}, "notes_on_the_results": {"notes": ["By Löwdin's projections, Mo's d orbitals hold 5.07 electrons, and dxy + dx²−y² − (dxz + dyz)/2 − dz² is 0.00, with z along the axis of Vzz. These counts move charge from anions to cations, so they compare only between sites with like neighbours, and to about 0.03 electron. A positive imbalance makes Vzz more positive, but uneven p orbitals, which aren't counted, often outweigh it.", "At Rh1, Rh2, Rh3 and Pd, a coarser mesh of k-points may change the gradient by up to a quarter, or by 0.04 × 10²¹ V/m² where it is small."]}, "run_times": {"this_property": ["Our DFT code, r²SCAN single point with electric field gradients (8 atoms, 3,388 k-points): 15 s on 16 vCPUs (AMD EPYC).", "Our DFT code, r²SCAN single point with electric field gradients (8 atoms, 1,690 k-points): 36 s on 4 vCPUs (AMD EPYC).", "Our DFT code, r²SCAN single point (8 atoms, 810 k-points): 23 s on 4 vCPUs (AMD EPYC).", "Together these used 7.9 vCPU-minutes."]}}